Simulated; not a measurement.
{"formula": "CaTiMo(PO4)3", "space_group": "R3c", "property": "magnetic ground state among collinear orders", "method": {"name": "r²SCAN+U (U = 1.4 eV on Ti and 2.7 eV on Mo)", "program": "dft", "known_error": "On oxides and halides with a U in our tests, it told rightly whether a magnet has a net moment or is an antiferromagnet in 158 of 184, missed measured ordered moments by 0.3 μB on average, and gave an order to 10 of 11 that really have none. Its competing phases and elements may have used any of our builds. Put on one zero, their energies agreed within 0.13 meV per atom in nine of ten, but about one magnetic run in fifty ended in another state."}, "notes": ["The moments are spins alone, and a site's is that within a sphere whose radius is about 0.4 of its atom's shortest bond. That holds only a third to three quarters of a 4d or 5d ion's spin.", "The gap in r²SCAN+U may be too narrow, but a U on Mo or W can also open a gap in a crystal that is really a metal."], "caution": "Some of these results are doubtful; see the notes after them.", "structure": {"cell": {"a": 8.699, "c": 21.912}, "sites": [["Ca", "6a", 0, 0, -0.0012], ["Ti", "6a", 0, 0, 0.1483], ["Mo", "6a", 0, 0, 0.3562], ["P", "18b", 0.0093, 0.2969, 0.2509], ["O", "18b", 0.0079, 0.1904, 0.9176], ["O", "18b", 0.0149, 0.1945, 0.1933], ["O", "18b", 0.1329, 0.4643, 0.9755], ["O", "18b", 0.1812, 0.4801, 0.2496]], "relaxed_in": "r²SCAN+U (U = 1.4 eV on Ti and 2.7 eV on Mo)", "starting_structure": "a calculated one from the Materials Project"}, "values": {"magnetic_order": "antiferromagnetic", "kind_of_order_is_decided_in_this_method": true, "net_moment_μB_per_formula_unit": 0.0, "site_moments_μB": {"Mo": [1.66, -1.66]}, "list_of_orders": [{"order": "the ground state's order (spins opposed in all of the Mo–Mo pairs at 6.21 Å)", "energy_meV_per_magnetic_atom": -2.9}, {"order": "spins opposed in 2/3 of the Mo–Mo pairs at 6.21 Å", "energy_meV_per_magnetic_atom": -1.8}, {"order": "spins opposed in half of the Mo–Mo pairs at 6.21 Å", "energy_meV_per_magnetic_atom": -1.3}, {"order": "spins opposed in 1/3 of the Mo–Mo pairs at 6.21 Å", "energy_meV_per_magnetic_atom": -0.8}, {"order": "parallel spins", "energy_meV_per_magnetic_atom": 0}]}, "ground_state": {"method": "r²SCAN+U", "program": "dft", "energy_above_hull_meV_per_atom": 13}, "notes_on_the_results": {"notes": ["By their coarse meshes of k-points, the list's energies can be several meV off.", "Spins are opposed in all of the Mo–Mo pairs at 6.21 Å and in none at 8.70 Å. The spins form alternating (001) layers, 3.7 Å apart. With its spins parallel, the net moment is 3.00 μB per formula unit, which counts the spin outside the spheres too.", "This is the lowest state found from six collinear starts. The list's distances and energies, per Mo, are from rougher runs with fewer k-points, on the structure relaxed from parallel spins. With the full k-points, and relaxed only where that promised a gain, this state lies 2.9 meV per Mo below parallel spins. Relaxing this order promised next to no gain, so its structure is the one to which the parallel start relaxed. The list leaves out the state without moments, which lies at +2438."]}}